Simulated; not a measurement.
{"formula": "Cu7Cd4As", "space_group": "Pnnm", "property": "electric field gradients and quadrupole couplings", "method": {"name": "r²SCAN", "program": "dft", "known_error": "In our tests on 74 crystals, 83 quadrupole couplings of various elements lay typically 10% from the measured ones, and within 25% four times in five, though small ones can be far off."}, "notes": ["The gradients are for atoms at rest. Vzz is the tensor's principal value of largest size. A coupling is the size of eQVzz/h, for the isotope's tabulated quadrupole moment Q (Stone, IAEA, INDC(NDS)-0833, 2021). A site's number counts its element's sites in the structure's order."], "values": {"sites": {"Cu1": {"Vzz_1e21_V_per_m2": -4.42, "asymmetry": 0.09, "Vzz_axis": "at 36° to its shortest bond (to Cu)", "isotope": "63Cu", "quadrupole_coupling_size_MHz": 23.5, "highest_NQR_line_MHz": 11.8}, "Cu2": {"Vzz_1e21_V_per_m2": -3.1, "asymmetry": 0.11, "Vzz_axis": "at 39° to its shortest bond (to As)", "isotope": "63Cu", "quadrupole_coupling_size_MHz": 16.5, "highest_NQR_line_MHz": 8.25}, "Cu3": {"Vzz_1e21_V_per_m2": -3.13, "asymmetry": 0.14, "Vzz_axis": "at 45° to its shortest bond (to As)", "isotope": "63Cu", "quadrupole_coupling_size_MHz": 16.6, "highest_NQR_line_MHz": 8.34}, "Cd1": {"Vzz_1e21_V_per_m2": -5.88, "asymmetry": 0.67}, "Cd2": {"Vzz_1e21_V_per_m2": 4.15, "asymmetry": 0.15}, "As": {"Vzz_1e21_V_per_m2": -3.43, "asymmetry": 0.03, "isotope": "75As", "quadrupole_coupling_size_MHz": 25.8, "highest_NQR_line_MHz": 12.9}}}, "structure": {"cell": {"a": 7.125, "b": 9.851, "c": 5.063}, "sites": [["Cu", "2a", 0, 0, 0], ["Cu", "4g", 0.0182, 0.2505, 0], ["Cu", "8h", 0.239, 0.6221, 0.2552], ["Cd", "4g", 0.3414, 0.8685, 0], ["Cd", "4g", 0.406, 0.3661, 0], ["As", "2c", 0, 0.5, 0]], "relaxed_in": "r²SCAN", "starting_structure": "a measured one from the Crystallography Open Database"}, "ground_state": {"method": "r²SCAN", "program": "dft", "energy_above_hull_meV_per_atom": 22, "magnetic_order": "none"}, "notes_on_the_results": {"notes": ["By Löwdin's projections, Cu1's d orbitals hold 9.83 electrons, and dxy + dx²−y² − (dxz + dyz)/2 − dz² is +0.02, with z along the axis of Vzz; Cu2's d orbitals hold 9.81 electrons, and dxy + dx²−y² − (dxz + dyz)/2 − dz² is +0.03, with z along the axis of Vzz; Cu3's d orbitals hold 9.81 electrons, and dxy + dx²−y² − (dxz + dyz)/2 − dz² is +0.03, with z along the axis of Vzz. These counts move charge from anions to cations, so they compare only between sites with like neighbours, and to about 0.03 electron. A positive imbalance makes Vzz more positive, but uneven p orbitals, which aren't counted, often outweigh it.", "At Cd1, Cd2 and As, a coarser mesh of k-points may change the gradient by up to a quarter, or by 0.04 × 10²¹ V/m² where it is small."]}, "run_times": {"this_property": ["r²SCAN single point with electric field gradients, 2 runs (24 atoms): 60 s (240 k-points) and 89 s (540 k-points) on 16 vCPUs (Intel Xeon).", "r²SCAN single point (24 atoms, 240 k-points): 49 s on 16 vCPUs (AMD EPYC).", "Together these used 53 vCPU-minutes."]}}